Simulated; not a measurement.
{"property": "binding of a point defect to a dislocation", "host": "Ge", "host_structure": "diamond-cubic", "dislocation": "30° Shockley partial", "burgers_vector": "1/6⟨112⟩, 2.32 Å long", "line": "⟨110⟩", "glide_plane": "{111}", "form": "glide set, with its core atoms paired along the line", "defect": "interstitial Fe", "series": ["Interstitials at the 30° Shockley partial in Ge, by defect", "Interstitial Fe at the dislocations of Ge, by dislocation", "Interstitial Fe at the 30° Shockley partial in diamond-cubic elements, by host"], "definition": "The defect's energy in the perfect crystal less that at its best place found at the core, each over the same cell without it, so that a positive value means attraction. The defect is defined by the atoms added and removed, and may take any shape. The main value has the Fermi level at the middle of each method's own gap, and on each side the charge that HSE06 makes stable there, among those found. The cores' own bands keep their filling.", "cell": "A periodic cell of 576 atoms, 16.1 Å long along the line, has two straight dislocations of opposite sign, joined by a ribbon of intrinsic stacking fault. Each lies 19 Å from the nearest other, and the cell was strained to cancel its mean stress, except along the line. One dislocation takes the defect.", "method": "Plane-wave PAW DFT in our DFT code, at 0 K, with no vibrations or spin–orbit coupling. Every run has a cutoff of 330 eV (the middle of its fade, and below the program's default for many elements), with our DFT code's larger frozen core for Ge, and Gaussian smearing of 0.01 eV. r²SCAN relaxed the structures, at its own lattice. The values in HSE06 and a dielectric-dependent r²SCAN hybrid (5.6% exact exchange, which is 1/ε∞ in r²SCAN) are single points on those. Each supercell's energy follows our DFT code's search for lower electronic states, magnetic ones included. The reference is a perfect supercell of 576 atoms with the same length along the line. Forces are under 0.02 eV/Å, at the k-point (¼, ¼, ¼). Charged cells have Kumagai and Oba's correction, with r²SCAN's static permittivity (a mean of 17.7), and the two cells are aligned by the potential at the atoms farthest from the cores. A charge counts only where our own test finds its carriers bound to the defect, and not spread through the cell or along a core. A carrier that only a hybrid's own relaxation would trap is missed.", "search": "At the core the learned potential PET-OMat made 96 relaxations, from unlike hollows and other places and from random leaps. At each charge of the main search another learned potential relaxed 76 starts. In 216 more in all, the interstitial had changed places with a near atom. DFT relaxed 21 structures: the lowest of those, and at other charges its own lowest, and some for their likeness to the crystal's best. The perfect crystal was searched likewise, with 7 in DFT.", "known_errors": "This kind of calculation missed its small check against measurements. In Si, r²SCAN binds neutral O 44% and neutral B 90% more strongly than measured, and neutral Au 53% more weakly, though measurements average over sites. A weaker check of sites, mostly against images of nitride alloys, passed with 9 of 10: in eight cases in GaN, AlN and diamond (four from one experiment) r²SCAN puts the solute on the observed side of the core, as its size alone would, and in GaN it picks the dislocation that gathers more Al, but not the one that gathers more Mg. Binding energies in other hosts, and the charge levels, are unchecked. In 15 repeats, a cell with 1.8 times the atoms changed r²SCAN's binding by 0.025 eV (3%) on average, and by up to 0.08 eV (20%) for a charged dopant in GaAs. In 5, a longer line changed it by 0.016 eV (1%) on average. In 29 random cases, two searches from different seeds, one twice as wide and neither with exchanges of atoms, gave main values within 0.05 eV in 25. For a vacancy and an interstitial in SiC they differed by 0.6 and 0.7 eV (19 and 66%). In 6 cases the energy at some charge differed by over 0.1 eV, so the other charges and the levels are less sure. On 67 bindings in 14 semiconductors, r²SCAN in VASP differed by 0.024 eV (2%) on average, and at most by 0.18 eV (43%), for Cu in InP. That leaves out five in which VASP ended in another spin state, and those in which it gave no value. In 58 tests of r²SCAN, PBEsol and RPBE on small cells, these settings gave forces within 0.5% of those at 600 eV with the default cores.", "doubts": ["Some of these results are doubtful; see the notes after them."], "charge": {"at_the_core": -1, "in_the_perfect_crystal": 1}, "binding_energy_eV": {"r²SCAN": 0.46, "HSE06": 0.36, "dielectric-dependent r²SCAN hybrid": 0.44}, "agreement": "All find attraction. They span 0.10 eV, or 24% of their mean size.", "by_charge": {"+2": {"r²SCAN at the core": "leaves holes in a band", "r²SCAN in the perfect crystal": "leaves holes in a band"}, "+1": {"r²SCAN at the core": "7 Ge at 2.32–2.78 Å, 3.0 μB", "r²SCAN in the perfect crystal": "10 Ge at 2.51–2.95 Å, 3.0 μB", "binding_eV": {"r²SCAN": 0.41, "HSE06": 0.23}}, "0": {"r²SCAN at the core": "6 Ge at 2.36–2.65 Å, 2.0 μB", "r²SCAN in the perfect crystal": "10 Ge at 2.48–2.87 Å, 2.0 μB", "binding_eV": {"r²SCAN": 0.79, "HSE06": 0.72}}, "−1": {"r²SCAN at the core": "5 Ge at 2.33–2.55 Å, 3.0 μB", "r²SCAN in the perfect crystal": "not calculated"}, "−2": {"r²SCAN at the core": "5 Ge at 2.22–2.42 Å, 2.0 μB, but not stable while the clean core is neutral, so the core itself may hold these carriers", "r²SCAN in the perfect crystal": "leaves electrons in a band"}}, "charge_levels": {"about": "Transitions between the charges that count, in eV above the perfect crystal's valence edge, so with no shallow, hydrogen-like ones. HSE06 has only the charges that r²SCAN makes stable in or near its gap, at the core or in the crystal. The core's are given only within the window in which the clean core stays neutral, as judged by the clean array's bands and by opening a bond to trap two carriers.", "r²SCAN": {"crystal's_gap": 0.34, "in_the_perfect_crystal": {"+1/0": 0.33}, "window": [0.09, 0.23], "at_the_core": "none found", "binding_eV_with_the_Fermi_level_at_the_window's_ends": [0.55, 0.69]}, "HSE06": {"crystal's_gap": 0.77, "in_the_perfect_crystal": "none found", "window": [0.11, 0.61], "at_the_core": {"+1/−1": 0.32}, "binding_eV_with_the_Fermi_level_at_the_window's_ends": [0.23, 0.81]}}, "by_place": {"about": "r²SCAN's binding at each unlike place that it relaxed, with the charge 0 there and in the perfect crystal. It leaves out 4 where the defect didn't hold that charge or the other dislocation changed, which may be lower.", "columns": ["x from the core's middle (Å)", "y", "the clean site's volume (% over the crystal's)", "nearest atoms", "binding (eV)"], "rows": [[0.0, -1.3, 3.9, "6 Ge at 2.36–2.65 Å", 0.79], [3.5, -1.3, 0.6, "7 Ge at 2.29–2.68 Å", 0.6], [2.2, 1.4, 1.2, "7 Ge at 2.40–2.92 Å, with 4 μB, for 2 in the crystal", 0.52]]}, "structures_in_r²SCAN": {"about": "Of the main states. Atoms are given in Å from the guest, with z along the line, and at the core y normal to {111}. The crystal's nearest neighbours are 2.46 Å apart. An interstitial's clean site is the six nearest atoms of the clean cell. A Löwdin charge depends on its basis, and suits only a comparison of the two places.", "clean_core": {"period_ang": 8.03, "in_8.03_ang_of_line": {"rings_of_3_4_5_or_7_atoms": {"5": 3}, "atoms_without_their_four_usual_neighbours": {}}, "shortest_and_longest_bonds_ang": {"Ge–Ge": [2.41, 2.57]}, "least_and_greatest_bond_angle_deg": [90, 126]}, "at_the_core": {"ang_from_the_core's_middle": 1.0, "side": "the extra half-plane's (compressed)", "clean_site's_Voronoi_volume_percent_over_the_crystal's": 1.6, "electron's_potential_energy_at_the_clean_site_over_the_far_atoms'_eV": 0.08, "nearest_atoms": "5 Ge at 2.33–2.55 Å", "host_atoms_that_moved_over_0.3_bonds": 1, "Lowdin_charge_e": 0.78, "moment_added_to_the_cell_muB": 3.0, "guest's_Hirshfeld_moment_muB": 2.73, "charge_correction_eV": 0.04, "atoms": ["Fe 0.00 0.00 0.00", "Ge 0.34 0.00 2.30", "Ge 0.33 -0.03 -2.40", "Ge 2.20 -0.98 0.57", "Ge 0.24 2.28 1.07", "Ge -1.83 -1.02 1.45", "Ge -3.02 -0.21 -0.61", "Ge -1.86 -1.02 -2.63", "Ge -0.90 3.14 -0.93", "Ge 0.23 2.32 -2.96", "Ge 3.55 -0.24 -1.36", "Ge -3.17 2.25 -0.74", "Ge 2.01 -3.45 0.25", "Ge 2.52 3.12 0.88", "Ge 2.30 -1.04 -3.38", "Ge -1.63 -3.46 1.82", "Ge -0.36 -4.23 -0.12", "Ge 3.43 -0.23 2.67", "Ge -1.62 -3.45 -2.20"]}, "in_the_perfect_crystal": {"nearest_atoms": "10 Ge at 2.51–2.95 Å", "host_atoms_that_moved_over_0.3_bonds": 0, "Lowdin_charge_e": 0.82, "moment_added_to_the_cell_muB": 3.0, "guest's_Hirshfeld_moment_muB": 2.67, "charge_correction_eV": 0.04, "atoms": ["Fe 0.00 0.00 0.00", "Ge 1.27 -0.78 -2.02", "Ge 0.09 2.52 0.02", "Ge 1.26 -0.79 2.04", "Ge -2.41 -0.84 0.02", "Ge -1.12 -1.61 -1.97", "Ge -2.28 1.65 0.02", "Ge -1.13 -1.61 2.01", "Ge 1.26 1.70 -2.03", "Ge 2.44 -1.64 0.01", "Ge 1.25 1.70 2.06"]}}, "notes_on_the_results": {"doubts": ["Our DFT code warned of gap_may_close in HSE06 and the dielectric-dependent r²SCAN hybrid."]}, "run_times": ["r²SCAN relaxation of the host alone in the dipole's cell, with a search for lower electronic states, in our DFT code (576 atoms): 397 s on 32 vCPUs (AMD EPYC).", "a search of a defect's sites and shapes, with the learned potential PET-OMat, 2 runs (576 atoms): 171 to 345 s each on 16 vCPUs (AMD EPYC, Intel Xeon).", "r²SCAN relaxation of the defect in the dipole's cell, with a search for lower electronic states, in our DFT code, 21 runs (577 atoms): 55 to 220 s each on one H100.", "relaxations with a learned potential, and not DFT, 15 runs (577 atoms): 6 to 29 s each on one shared H100.", "r²SCAN relaxation of the host after the guest has left, in the dipole's cell, with a search for lower electronic states, in our DFT code, 4 runs (576 atoms): 27 to 40 s each on one H100.", "HSE06 single point of the defect in the dipole's cell, with a search for lower electronic states, in our DFT code, 5 runs (577 atoms): 100 to 315 s each on one H100.", "HSE06 single point of the host alone in the dipole's cell, with a search for lower electronic states, in our DFT code (576 atoms): 48 s on one H200.", "r²SCAN relaxation of carriers that the clean core traps, in the dipole's cell, with a search for lower electronic states, in our DFT code, 2 runs (576 atoms): 408 to 462 s each on 32 vCPUs (AMD EPYC).", "dielectric-dependent r²SCAN hybrid single point of the defect in the dipole's cell, with a search for lower electronic states, in our DFT code (577 atoms): 183 s on one H100.", "dielectric-dependent r²SCAN hybrid single point of the host alone in the dipole's cell, with a search for lower electronic states, in our DFT code (576 atoms): 66 s on one H200.", "r²SCAN relaxation of the host alone in the perfect supercell, with a search for lower electronic states, in our DFT code (576 atoms): 359 s on 32 vCPUs (AMD EPYC).", "r²SCAN relaxation of the defect in the perfect supercell, with a search for lower electronic states, in our DFT code, 7 runs (577 atoms): 52 to 165 s each on one H100.", "HSE06 single point of the defect in the perfect supercell, with a search for lower electronic states, in our DFT code, 2 runs (577 atoms): 89 to 172 s each on one H100.", "HSE06 single point of the host alone in the perfect supercell, with a search for lower electronic states, in our DFT code (576 atoms): 46 s on one H200.", "dielectric-dependent r²SCAN hybrid single point of the defect in the perfect supercell, with a search for lower electronic states, in our DFT code (577 atoms): 167 s on one H100.", "dielectric-dependent r²SCAN hybrid single point of the host alone in the perfect supercell, with a search for lower electronic states, in our DFT code (576 atoms): 62 s on one H200."]}